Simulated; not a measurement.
{"material": "amorphous SiO₂/largely crystalline HfO₂ with an oxide layer of Nd", "family": "dipole layers between amorphous silica and largely crystalline hafnia", "design": {"dopant": "Nd", "codopant": null, "share": 50}, "added_cations_1e14_per_cm2": {"Nd": 7.26}, "method": "Learned potentials made this structure. NEP89 quenched the two films, and PET-MAD relaxed them, and then, with every mass set to 25 u, melted the middle of the stack at 5000 K, held it at 3200 K for 4.5 ps, cooled it to 1400 K in 9 ps and then to 100 K, and relaxed it. r²SCAN in our DFT code at 500 eV (PAW, Γ point, dipole correction) then relaxed it for up to 12 steps, towards 0.12 eV/Å. Atoms tagged 0 stayed where the potentials put them, and those tagged 2 moved as one body. The undoped stacks' and crystalline oxides' values were calculated beforehand in our DFT code, with the same PAW files. A threshold shift is the vacuum step of a blank, which is the same stack with a layer of HfO₂, less this stack's. The learned potential is poor for open 4f shells, so it melted La in place of Nd, and only the DFT relaxation tells the two apart. There Nd is trivalent, with its 4f electrons held in the core, so their levels are left out of the gap.", "check_against_measurements": "This method missed its check: for six elements, differences between mean shifts were 0.32 V off, where 0.25 was allowed and predicting no change gives 0.44. That supports a large change's direction, and not its size. The other quantities are unchecked. No measured shift was compared for Nd.", "limits": "There is no silicon channel, gate metal or fixed charge, and the layer was put at the interface by hand. The potentials have no explicit long-range electrostatics. PET-MAD's energies favour large dipoles more than r²SCAN's do, so it probably exaggerates differences between layers. The slab's free faces can set its gap. The melt's height is fixed by an assumed volume for each oxide, which the added thickness mostly repeats.", "note": "This is one small glass. Its step scatters from glass to glass by 0.6 to 1.2 V, depending on the layer, so only the mean of many is a prediction. A state's shares are as our DFT code divides it among the atoms, and another division would give other shares.", "caution": "Some of these results are doubtful; see the notes after them.", "zero_of_the_shifts": "The blank only adds HfO₂ to HfO₂, which should shift nothing, yet its vacuum step lies 0.26 ± 0.05 V from that of the stack with no layer, for an unknown cause. So the zero of these shifts is unsure by about that much, and those from the blank were mostly more negative than the measured ones.", "threshold_shift_of_all_cells_V": {"mean": -0.508, "standard_error": 0.069, "cells": 127, "mean_from_the_stack_with_no_layer": -0.242}, "r2SCAN": {"vacuum_step_hafnia_less_silica_eV": -1.63, "slab_gap_eV": 3.695, "highest_filled_state_shares": {"O": 0.93, "Si": 0.01, "Hf": 0.02, "Nd": 0.04}, "lowest_empty_state_shares": {"O": 0.4, "Si": 0.0, "Hf": 0.6, "Nd": 0.0}, "threshold_shift_V": 0.022, "largest_force_left_eV_per_angstrom": 0.199, "dopants": {"Nd": {"effective_coordination_number": 5.67, "oxygen_bond_angstrom": 2.431, "share_of_its_oxygens_on_Si": 0.26, "share_of_its_oxygens_on_Hf": 0.68}}, "Si_O_Si_bridges": 44, "oxygens_on_one_Si": 8, "O_O_bonds": 0}, "structure_from_the_learned_potentials": {"cell_angstrom": [10.5, 10.5, 29.0], "elements": "O O O Si O Si O Si O O O Si Si O Si O Si O O Si O O O Si Si O O O Si Si O Si O Si O Si O Si O Si O O Si O Si O O O O Si O O O O O O O O O O Si O Si O Si O O O O O Si O Hf Hf O Hf O O O O O O Hf O Hf Hf O Hf O Hf O O O O O Hf Hf Hf O O Hf O Hf O O O O Hf Hf O O O Hf O O O Hf O O Hf O O O Hf O O O O O O Hf O Hf O O O Hf O O Hf O O Hf O O O Nd O Nd O Nd O Nd Nd Nd O O O O Nd O O Nd O", "tags": "11101001101000111110100100000011100101010110010010110101001111001000111022211212212212111122111211121212112121212212112221222121211121221212122111111111111111111111", "positions_angstrom": [[2.462, 5.854, 9.842], [3.307, 3.487, 12.94], [4.544, 0.15, 9.719], [3.048, 6.274, 8.401], [5.873, 6.028, 9.946], [3.704, 4.766, 5.936], [3.866, 1.414, 7.446], [4.508, 0.212, 11.335], [9.677, 7.45, 11.184], [5.513, 8.206, 5.321], [6.317, 4.883, 12.378], [8.765, 9.824, 6.254], [5.03, 0.634, 8.263], [2.208, 0.648, 5.497], [1.929, 9.375, 11.457], [4.572, 1.763, 11.709], [5.686, 7.302, 8.98], [8.286, 9.716, 11.476], [8.395, 1.566, 9.805], [8.962, 6.721, 6.445], [4.02, 6.172, 11.912], [8.94, 5.704, 7.725], [10.147, 10.12, 5.409], [2.46, 6.257, 11.429], [7.987, 1.631, 8.24], [7.657, 6.452, 5.474], [0.04, 3.918, 8.882], [5.44, 9.821, 7.372], [5.764, 9.775, 5.765], [8.961, 4.293, 8.521], [3.17, 10.171, 12.132], [6.876, 8.877, 11.42], [0.617, 1.411, 9.044], [3.611, 1.467, 5.846], [2.461, 5.691, 5.333], [7.668, 7.549, 14.039], [8.666, 0.412, 7.444], [8.558, 2.718, 10.916], [1.766, 6.825, 7.58], [0.777, 10.307, 8.983], [6.324, 6.992, 7.519], [8.287, 4.17, 10.054], [3.551, 3.047, 11.431], [6.371, 1.542, 8.313], [6.106, 6.777, 5.913], [5.75, 9.909, 11.978], [8.414, 3.063, 7.591], [5.112, 5.533, 5.51], [0.404, 9.748, 11.988], [1.471, 6.856, 5.971], [6.432, 8.464, 9.892], [9.976, 9.53, 9.533], [4.819, 0.511, 5.169], [2.115, 7.824, 11.635], [8.879, 8.308, 6.85], [4.519, 4.008, 10.584], [3.632, 4.993, 7.556], [3.628, 3.132, 5.523], [2.002, 9.836, 9.916], [10.204, 2.824, 11.192], [9.702, 9.026, 11.044], [6.492, 4.425, 15.931], [1.202, 9.896, 5.916], [1.726, 8.403, 5.436], [5.258, 5.301, 11.271], [1.096, 9.805, 7.52], [4.09, 7.516, 8.599], [7.354, 10.024, 5.437], [7.901, 2.514, 12.337], [2.217, 2.811, 10.506], [0.723, 2.79, 9.881], [10.402, 6.494, 5.703], [3.999, 9.556, 23.397], [9.256, 9.551, 23.409], [5.146, 0.803, 23.831], [2.26, 9.483, 19.64], [0.757, 9.672, 18.24], [0.219, 2.551, 22.012], [2.183, 2.441, 17.799], [5.471, 6.055, 22.012], [5.142, 4.306, 23.826], [6.332, 7.302, 14.888], [3.995, 6.052, 23.396], [8.002, 2.551, 21.826], [7.533, 0.9, 17.105], [1.337, 0.803, 22.294], [7.013, 4.284, 20.235], [3.948, 6.092, 19.824], [5.634, 0.421, 17.232], [7.572, 6.162, 19.449], [0.222, 9.553, 22.014], [7.997, 6.054, 21.825], [9.189, 0.909, 19.457], [1.181, 4.333, 20.196], [3.602, 10.225, 18.413], [1.332, 7.802, 22.29], [5.867, 6.375, 16.561], [5.471, 9.339, 18.783], [7.215, 2.606, 18.127], [2.706, 0.808, 23.769], [0.526, 1.068, 17.493], [10.399, 7.797, 23.824], [2.356, 2.834, 19.703], [5.141, 7.803, 23.827], [8.715, 6.273, 14.207], [6.624, 0.21, 20.023], [7.96, 0.803, 23.787], [2.204, 6.283, 16.557], [3.996, 2.552, 23.399], [1.648, 0.893, 20.165], [2.744, 6.049, 21.807], [7.796, 6.434, 17.404], [1.333, 4.301, 22.291], [2.75, 9.564, 21.809], [9.251, 4.884, 19.303], [5.477, 9.556, 22.017], [8.534, 2.934, 19.555], [1.162, 4.973, 15.509], [2.702, 4.304, 23.765], [9.254, 2.548, 23.408], [0.217, 6.05, 22.008], [6.749, 7.967, 20.142], [7.956, 7.804, 23.782], [6.587, 4.304, 22.308], [10.398, 4.3, 23.826], [8.488, 8.859, 14.565], [2.749, 2.551, 21.808], [9.86, 2.768, 17.81], [2.702, 7.805, 23.759], [10.044, 2.887, 14.642], [8.403, 9.607, 19.825], [1.556, 0.778, 15.8], [9.251, 6.049, 23.408], [7.663, 9.42, 17.947], [7.956, 4.302, 23.782], [8.006, 9.561, 21.826], [0.36, 6.188, 19.387], [10.403, 0.8, 23.829], [4.014, 8.127, 19.822], [6.591, 0.804, 22.311], [7.356, 1.568, 15.229], [5.476, 2.553, 22.018], [6.586, 7.804, 22.309], [9.264, 7.611, 19.48], [2.406, 6.088, 18.607], [1.313, 7.777, 20.256], [9.492, 8.352, 16.758], [0.196, 6.404, 17.413], [3.625, 9.978, 16.038], [1.31, 5.426, 12.169], [5.919, 3.196, 13.943], [4.247, 2.334, 15.436], [4.948, 3.206, 17.406], [9.565, 5.482, 12.2], [2.031, 2.993, 14.812], [3.969, 3.945, 19.604], [9.429, 0.286, 16.428], [5.586, 5.925, 18.703], [7.128, 7.668, 12.459], [9.301, 4.482, 16.21], [5.104, 8.214, 17.17], [2.255, 8.111, 15.933], [9.173, 0.912, 14.037], [4.018, 5.42, 16.391]]}, "structure_after_r2SCAN": {"cell_angstrom": [10.5, 10.5, 29.0], "elements": "O O O Si O Si O Si O O O Si Si O Si O Si O O Si O O O Si Si O O O Si Si O Si O Si O Si O Si O Si O O Si O Si O O O O Si O O O O O O O O O O Si O Si O Si O O O O O Si O Hf Hf O Hf O O O O O O Hf O Hf Hf O Hf O Hf O O O O O Hf Hf Hf O O Hf O Hf O O O O Hf Hf O O O Hf O O O Hf O O Hf O O O Hf O O O O O O Hf O Hf O O O Hf O O Hf O O Hf O O O Nd O Nd O Nd O Nd Nd Nd O O O O Nd O O Nd O", "tags": "11101001101000111110100100000011100101010110010010110101001111001000111022211212212212111122111211121212112121212212112221222121211121221212122111111111111111111111", "positions_angstrom": [[2.447, 5.896, 9.84], [3.181, 3.544, 12.841], [4.474, 0.192, 9.696], [3.048, 6.274, 8.401], [5.907, 6.11, 9.941], [3.704, 4.766, 5.936], [3.866, 1.414, 7.446], [4.46, 0.293, 11.302], [9.673, 7.454, 11.505], [5.513, 8.206, 5.321], [6.271, 4.925, 12.358], [8.765, 9.824, 6.254], [5.03, 0.634, 8.263], [2.208, 0.648, 5.497], [1.902, 9.426, 11.482], [4.5, 1.853, 11.65], [5.684, 7.354, 8.952], [8.284, 9.772, 11.39], [8.399, 1.584, 9.794], [8.962, 6.721, 6.445], [4.034, 6.282, 11.872], [8.94, 5.704, 7.725], [10.147, 10.12, 5.409], [2.471, 6.32, 11.416], [7.987, 1.631, 8.24], [7.657, 6.452, 5.474], [0.04, 3.918, 8.882], [5.44, 9.821, 7.372], [5.764, 9.775, 5.765], [8.961, 4.293, 8.521], [3.152, 10.238, 12.153], [6.85, 9.004, 11.254], [0.518, 1.352, 9.094], [3.611, 1.467, 5.846], [2.461, 5.691, 5.333], [7.324, 7.71, 13.779], [8.666, 0.412, 7.444], [8.488, 2.779, 10.872], [1.766, 6.825, 7.58], [0.749, 10.25, 9.003], [6.324, 6.992, 7.519], [8.248, 4.195, 10.016], [3.47, 3.132, 11.333], [6.371, 1.542, 8.313], [6.106, 6.777, 5.913], [5.756, 10.041, 11.87], [8.414, 3.063, 7.591], [5.112, 5.533, 5.51], [0.384, 9.829, 12.001], [1.471, 6.856, 5.971], [6.407, 8.605, 9.734], [10.032, 9.346, 9.562], [4.819, 0.511, 5.169], [2.09, 7.874, 11.67], [8.879, 8.308, 6.85], [4.473, 4.107, 10.551], [3.632, 4.993, 7.556], [3.628, 3.132, 5.523], [2.007, 9.864, 9.936], [10.14, 2.833, 11.212], [9.702, 8.986, 11.121], [5.89, 4.635, 15.61], [1.202, 9.896, 5.916], [1.726, 8.403, 5.436], [5.257, 5.39, 11.24], [1.096, 9.805, 7.52], [4.09, 7.516, 8.599], [7.354, 10.024, 5.437], [7.716, 2.515, 12.216], [2.17, 2.817, 10.414], [0.648, 2.763, 9.877], [10.402, 6.494, 5.703], [3.295, 9.85, 22.865], [8.552, 9.845, 22.877], [4.442, 1.097, 23.299], [1.637, 9.752, 19.119], [0.151, 9.887, 17.733], [-0.485, 2.845, 21.48], [1.743, 2.819, 17.23], [4.767, 6.349, 21.48], [4.438, 4.6, 23.294], [5.892, 7.487, 14.465], [3.291, 6.347, 22.864], [7.298, 2.845, 21.294], [6.971, 1.118, 16.684], [0.633, 1.097, 21.762], [6.356, 4.546, 19.704], [3.282, 6.377, 19.327], [5.056, 0.702, 16.816], [6.901, 6.432, 18.944], [-0.482, 9.847, 21.482], [7.293, 6.349, 21.293], [8.5, 1.154, 18.996], [0.504, 4.65, 19.681], [2.954, 10.533, 17.889], [0.628, 8.096, 21.758], [5.221, 6.612, 16.064], [4.826, 9.595, 18.256], [6.748, 2.903, 17.593], [2.002, 1.102, 23.238], [0.022, 1.334, 17.075], [9.695, 8.092, 23.292], [1.676, 3.164, 19.144], [4.437, 8.098, 23.295], [8.385, 6.528, 14.226], [5.95, 0.491, 19.511], [7.256, 1.098, 23.255], [1.596, 6.676, 16.022], [3.292, 2.847, 22.867], [0.974, 1.208, 19.555], [2.041, 6.344, 21.275], [7.151, 6.725, 16.943], [0.629, 4.595, 21.76], [2.046, 9.858, 21.277], [8.593, 5.179, 18.733], [4.773, 9.85, 21.485], [7.955, 3.199, 19.108], [0.534, 5.443, 14.891], [1.998, 4.598, 23.233], [8.55, 2.843, 22.877], [-0.487, 6.344, 21.477], [6.072, 8.248, 19.625], [7.252, 8.098, 23.25], [5.883, 4.598, 21.776], [9.694, 4.594, 23.294], [8.041, 9.099, 14.272], [2.045, 2.845, 21.276], [9.501, 3.05, 17.585], [1.998, 8.099, 23.227], [9.581, 3.349, 14.328], [7.746, 9.852, 19.34], [0.951, 1.176, 15.285], [8.547, 6.343, 22.876], [7.046, 9.652, 17.46], [7.252, 4.596, 23.25], [7.302, 9.855, 21.294], [-0.28, 6.48, 18.889], [9.699, 1.094, 23.297], [3.349, 8.421, 19.302], [5.887, 1.098, 21.779], [6.904, 1.686, 14.81], [4.772, 2.847, 21.486], [5.882, 8.098, 21.777], [8.611, 7.884, 19.005], [1.77, 6.39, 18.092], [0.657, 8.069, 19.744], [8.881, 8.614, 16.372], [-0.415, 6.694, 16.918], [3.09, 10.451, 15.575], [1.397, 5.409, 12.158], [5.565, 3.245, 13.722], [3.753, 2.427, 15.208], [4.438, 3.495, 17.089], [9.73, 5.469, 12.613], [1.695, 3.404, 14.62], [3.31, 4.247, 19.171], [8.92, 0.588, 16.092], [4.912, 6.183, 18.198], [6.963, 7.706, 12.181], [8.704, 4.816, 15.995], [4.483, 8.486, 16.64], [1.726, 8.491, 15.436], [8.931, 1.209, 13.794], [3.333, 5.622, 15.876]]}, "notes_on_the_results": {"known_limit": "Where our DFT code holds a lanthanide's 4f shell in the core, it uses pslibrary's PAW files with an added f projector. That projector was set by agreement with VASP, so a repeat in VASP isn't wholly independent. "}, "run_times": ["melt and quench of 2 cells with the learned potential PET-MAD, 64 runs (164 atoms): 2,869 to 5,592 s each on 4 vCPUs (AMD EPYC, Intel Xeon).", "r²SCAN relaxation in our DFT code, 127 runs (164 atoms): 146 to 1,504 s each on 16 vCPUs (AMD EPYC, Intel Xeon).", "HSE06 single point in our DFT code, 4 runs (164 atoms): 504 to 680 s each on 16 vCPUs (AMD EPYC, Intel Xeon)."]}